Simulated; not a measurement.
{"formula": "YNiZn", "space_group": "Pnma", "property": "optical response and colour of a metal", "method": {"name": "r²SCAN", "program": "dft", "known_error": "In our tests on 21 metals, its reflectance near 633 nm missed the measured one by 4 percentage points in the median, but by 19 to 28 in copper, TiN and AuAl₂, and in an earlier test by 38 in VN."}, "notes": ["The spectrum is that of independent particles, without local fields or spin–orbit coupling. The free electrons' damping isn't calculated, but taken as 0.1 eV. The transitions between bands are smeared by 0.1 eV, and their lifetimes, which would smooth peaks and dips, are left out.", "A reflectance is a flat surface's at normal incidence, and the colour is that of its mirror reflection in daylight. They and ε are means over polarisations. The film is free-standing and has that mean ε, and the sunlight is AM1.5G. The sphere is far smaller than the wavelength, and a value for a range is a mean over photon energy. The dip is the lowest clear local minimum from 390 to 750 nm, and its place is only rough.", "The lowest plasmon is taken as the first energy at which ε₁ rises through zero with an ε₂ under 2, or under 5 if that zero is sharp. The strongest peak of energy loss can lie far higher. Over 8 eV ε₁ often grazes zero, so the plasmon can be many eV wide, and another zero could have counted. Its energy hasn't been tested against measurement."], "values": {"unscreened_plasma_energy_of_free_electrons_eV": 3.88, "least_unscreened_plasma_energy_over_polarisations_eV": 2.52, "polarisation_of_plasmon_and_onset": "along b", "lowest_plasmon_eV": 13.78, "interband_onset_eV": null, "reflectance_percent": {"450 nm": 62, "550 nm": 56, "633 nm": 58, "650 nm": 58}, "permittivity_at_633_nm": {"ε1": -3.9, "ε2": 20}, "dip_in_reflectance": {"wavelength_nm": 550, "reflectance_percent": 56}, "interband_ε2": {"0.5 eV": 64, "0.75 eV": 61, "1 eV": 39, "1.25 eV": 32, "1.5 eV": 25, "2 eV": 19, "3 eV": 11, "5 eV": 4.5}, "plasmonic_quality_−ε1/ε2_at_633_nm": 0.2, "colour_CIELAB": {"L*": 80, "a*": 2, "b*": -4, "C*": 4}, "sunlight_absorbed_by_an_opaque_piece_percent": 37, "daylight_through_a_10_nm_film_percent": 23, "width_of_hyperbolic_range_eV": 0.0, "absorption_of_a_small_sphere_in_water_um2_per_um3": {"400 to 700 nm": 16, "700 to 1350 nm": 4.9}, "mean_interband_ε2_from_800_to_2500_nm": 43}, "structure": {"cell": {"a": 6.739, "b": 3.978, "c": 7.853}, "sites": [["Y", "4c", 0.0405, 0.25, 0.1854], ["Ni", "4c", 0.2627, 0.25, 0.8786], ["Zn", "4c", 0.1392, 0.25, 0.5608]], "relaxed_in": "r²SCAN", "starting_structure": "a calculated one from the Open Quantum Materials Database"}, "ground_state": {"method": "r²SCAN", "program": "dft", "energy_above_hull_meV_per_atom": 0, "magnetic_order": "none"}, "notes_on_the_results": {"notes": ["The free electrons' plasma energy is 3.88 eV (3.9 along a, 4.9 along b and 2.5 along c). The plasmon is given for light polarised along b, where the crystal conducts best. That polarisation's ε₁ first rises through zero at 5.17 eV, but with an ε₂ of 4.4 that is too damped to count as a plasmon. With such a loss a zero counts only if its width is under a fifth of its energy, and this one's width is 2.06 eV. The lowest zero that is sharp, or has little loss, is the plasmon at 13.78 eV.", "For light polarised along b, the ε₂ of the transitions between bands is already over 1 at 0.3 eV, the lowest energy that is looked at, so no onset is given. A clear window, in which it stays under 1 just above the plasmon, is looked for only where the plasmon lies under 5 eV.", "At 633 nm, depending on the polarisation, it reflects 56% along a, 62% along b and 55% along c, a contrast of 7 points.", "The absorption of a small sphere of it in water has no strong, clear peak between 0.5 and 5 eV, but rises to 98 μm² per μm³ by 5 eV. The sphere's plasmon needs ε₁ near −3.5 and a small ε₂.", "From 6.90 eV to 7.73 eV, ε₁ is negative for one polarisation and positive for another, and that is the widest of several such stretches. But to count as hyperbolic it has to be larger in size than ε₂ in both, and no such range is 0.05 eV wide. Within that stretch it comes nearest at 7.60 eV, where ε is 0.32 + 3.8i along a, −0.84 + 4.6i along b and −0.85 + 3.6i along c."]}, "run_times": {"this_property": ["r²SCAN single point with independent-particle optics (12 atoms, 320 k-points, 160-point k-mesh for the optics, 187 bands, k·p interpolation between the k-points): 2.8 min on 4 vCPUs (AMD EPYC)."]}}